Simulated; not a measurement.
{"formula": "V4SiAs2", "space_group": "I4/mcm", "property": "electric field gradients and quadrupole couplings", "method": {"name": "r²SCAN", "program": "dft", "known_error": "In our tests on 74 crystals, none a known magnet or with a U, 83 quadrupole couplings lay typically 10% from the measured ones, but small ones can be far off, and in four salts with nearly degenerate d orbitals Fe's Mössbauer splittings were mostly 1.6 to 3 times too large."}, "notes": ["The gradients are for atoms at rest. Vzz is the tensor's principal value of largest size. A coupling is the size of eQVzz/h, for the isotope's tabulated quadrupole moment Q (Stone, IAEA, INDC(NDS)-0833, 2021).", "The gradients are those of the magnetic state, whose order, uneven filling of the orbitals or slight distortion can give a site a gradient or an asymmetry that the structure's symmetry forbids. Where it makes a site's atoms differ, the largest is given. An NQR line leaves out the hyperfine field of that order, which would split it.", "The remaining notes are on the crystal's structure and ground state.", "r²SCAN can give a metal moments that are too large, or that the real one lacks, and can choose the wrong order."], "caution": "Some of these results are doubtful; see the notes after them.", "structure": {"cell": {"a": 9.477, "c": 4.589}, "sites": [["V", "16k", 0.0829, 0.2158, 0], ["Si", "4a", 0, 0, 0.25], ["As", "8h", 0.1505, 0.6505, 0]], "relaxed_in": "r²SCAN", "starting_structure": "a guess, made by putting other elements into another crystal's structure, and relaxing or resizing it with learned potentials"}, "values": {"sites": {"V": {"Vzz_1e21_V_per_m2": 2.39, "asymmetry": 0.24, "isotope": "51V", "quadrupole_coupling_size_MHz": 3.0, "highest_NQR_line_MHz": 0.639}, "Si": {"Vzz_1e21_V_per_m2": 2.19, "asymmetry": 0.0}, "As": {"Vzz_1e21_V_per_m2": 4.98, "asymmetry": 0.55, "Vzz_axis": "along c", "isotope": "75As", "quadrupole_coupling_size_MHz": 37.5, "highest_NQR_line_MHz": 19.7}}}, "ground_state": {"method": "r²SCAN", "program": "dft", "energy_above_hull_meV_per_atom": 45, "magnetic_order": "antiferromagnetic"}, "notes_on_the_results": {"notes": ["By Löwdin's projections, As's p orbital along the axis of Vzz holds 1.28 electrons, and the two across it 1.30 each on average. These counts move charge from anions to cations, so they compare only between sites with like neighbours, and to about 0.03 electron. In our tests an imbalance of under 0.2 electron followed the gradient poorly.", "At V and Si, a coarser mesh of k-points may change the gradient by up to a quarter, or by 0.04 × 10²¹ V/m² where it is small."]}, "run_times": {"this_property": ["r²SCAN single point with electric field gradients, 2 runs (14 atoms, spin-polarised): 48 s (648 k-points) and 63 s (1,029 k-points) on 16 vCPUs (AMD EPYC).", "r²SCAN single point (14 atoms, 648 k-points, spin-polarised): 41 s on 16 vCPUs (AMD EPYC).", "Together these used 41 vCPU-minutes."]}}